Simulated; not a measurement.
{"material": "amorphous Si₁O₁.₇₁N₀.₁₉ on GaN", "family": "amorphous insulators on GaN and silicon carbide", "design": {"channel": "GaN", "host": "Si", "guest": "Si", "share": 0.1, "nitrogen": 0.1}, "what": "one cell of amorphous Si₁O₁.₇₁N₀.₁₉", "formula": "N8O70Si41", "method": "Quenched from the melt with the learned potential PET-MAD, which also gave the vibrations, and relaxed with its cell in r²SCAN (our DFT code). The gap with vibrations is from one snapshot, so its difference from the gap at rest is noisy. A gap is at Γ. It passes over one filled level for every 20 anions, and up to as many empty ones that are spread over fewer than ten atoms. The optical permittivity is from r²SCAN in VASP.", "check_against_measurements": {"summary": "Barriers for holes were compared with 18 photoemission values from three groups, mostly of simple oxides on GaN. A change of insulator within one group's values was 0.63 eV off, against 1.03 eV for predicting no change, but among the metal oxides alone it was hardly better than predicting no change. Barriers for electrons failed the same check (1.6 eV off, no better than no change), and oxynitrides, the interface's own dipole and the other properties are unchecked.", "properties": {"barrier for holes": {"bar": "missed, with an error in a change of 0.63 eV, where 0.5 was allowed and predicting no change gives 1.03", "least_change_taken_as_resolved": "0.65 eV"}}, "failed": {"barrier for electrons": "an error in a change of 1.63 eV, against a bar of 0.50 and 1.60 for predicting no change"}}, "known_limit": "Against 12 measured cases on GaN and SiC, ten of this method's conduction edges were within about 0.8 eV, as often high as low. MgO's was about 3 eV too low, and that of an oxide of Al and Ti 1.5 eV too high. So a change in the barrier for electrons between insulators was no better than predicting none.", "caveats": ["By our own rule, a cell is partly crystallised if its cations' strongest Bragg peak is over half a perfect crystal's. Glassy ones have 0.15 to 0.4 of it, and some lie between.", "The hybrid's gaps of these glasses can miss those of real films by about 2 eV either way. Silica's is 9.9 eV against a measured 8.9 (Afanas'ev and Stesmans, 2000), and MgO's barriers on GaN are 2.3 eV for holes and 0.1 for electrons, against a measured 1.2 and 2.8 (Supardan and colleagues, 2019)."], "quench_ps": 13.8, "partly_crystallised": false, "density_g_cm3": 2.35, "optical_permittivity_zz": 2.299, "gap_ev": {"r2scan": 5.227, "hse06": 6.25, "dielectric_dependent_pbe0": 8.794, "dielectric_dependent_pbe0_with_vibrations": 8.581}, "cations": {"Si": {"anions_around": 4.0, "median_bond_angstrom": 1.628}}, "largest_force_left_ev_angstrom": 0.053, "structure_from_learned_potential": {"lattice_angstrom": [[11.949, 0.0, 0.0], [0.0, 11.949, 0.0], [0.0, 0.0, 11.949]], "sites_fractional": [["O", 0.1657, 0.638, 0.4038], ["O", 0.1269, 0.7515, 0.7244], ["O", 0.7629, 0.4134, 0.8859], ["O", 0.5568, 0.1568, 0.8164], ["Si", 0.6824, 0.5906, 0.5958], ["Si", 0.8439, 0.7871, 0.5315], ["Si", 0.8294, 0.3093, 0.8334], ["Si", 0.0119, 0.3294, 0.4726], ["O", 0.3529, 0.1644, 0.1204], ["O", 0.9351, 0.79, 0.6329], ["O", 0.1751, 0.9668, 0.6882], ["Si", 0.7341, 0.8679, 0.0701], ["O", 0.882, 0.7967, 0.3991], ["O", 0.1474, 0.313, 0.8275], ["Si", 0.9392, 0.1792, 0.0189], ["Si", 0.1658, 0.868, 0.7807], ["Si", 0.4963, 0.2779, 0.8282], ["O", 0.0717, 0.2407, 0.3892], ["O", 0.371, 0.3548, 0.5778], ["Si", 0.0966, 0.979, 0.9872], ["O", 0.6728, 0.0579, 0.2218], ["Si", 0.3291, 0.0222, 0.0567], ["O", 0.474, 0.6513, 0.0753], ["Si", 0.5835, 0.3287, 0.0687], ["O", 0.1446, 0.8212, 0.2924], ["O", 0.476, 0.3318, 0.1572], ["Si", 0.3508, 0.1042, 0.2553], ["O", 0.1221, 0.6087, 0.1933], ["O", 0.7293, 0.6712, 0.3155], ["O", 0.7579, 0.2693, 0.7265], ["O", 0.3703, 0.2701, 0.7792], ["O", 0.0793, 0.9031, 0.8779], ["O", 0.9702, 0.6095, 0.7874], ["Si", 0.7625, 0.2342, 0.4732], ["O", 0.6665, 0.4359, 0.0732], ["O", 0.2126, 0.5077, 0.5796], ["N", 0.4841, 0.3148, 0.9627], ["O", 0.637, 0.0273, 0.6568], ["O", 0.0406, 0.2702, 0.0241], ["Si", 0.7028, 0.0103, 0.5421], ["Si", 0.3611, 0.6172, 0.1396], ["Si", 0.6751, 0.3618, 0.6714], ["O", 0.3571, 0.5006, 0.2163], ["Si", 0.9101, 0.6999, 0.0598], ["N", 0.8586, 0.5761, 0.9973], ["O", 0.5297, 0.5856, 0.2899], ["O", 0.8433, 0.8084, 0.0138], ["O", 0.0986, 0.9103, 0.1044], ["Si", 0.6513, 0.5713, 0.3478], ["N", 0.6621, 0.3154, 0.5369], ["Si", 0.3813, 0.2933, 0.0619], ["Si", 0.7305, 0.1097, 0.1115], ["Si", 0.7326, 0.5101, 0.9765], ["O", 0.2696, 0.6055, 0.0386], ["O", 0.2845, 0.8536, 0.8414], ["O", 0.4766, 0.115, 0.3027], ["O", 0.9921, 0.0614, 0.9875], ["O", 0.8502, 0.2109, 0.9212], ["Si", 0.0544, 0.2834, 0.7307], ["Si", 0.1855, 0.692, 0.282], ["O", 0.4055, 0.7786, 0.6706], ["Si", 0.1437, 0.0856, 0.6356], ["O", 0.7914, 0.1131, 0.5261], ["Si", 0.8223, 0.762, 0.281], ["O", 0.8785, 0.3034, 0.4624], ["O", 0.0274, 0.6104, 0.5768], ["O", 0.7333, 0.9986, 0.0328], ["O", 0.6964, 0.4417, 0.3269], ["O", 0.371, 0.5347, 0.4437], ["Si", 0.1356, 0.5963, 0.0571], ["O", 0.6246, 0.8013, 0.0269], ["N", 0.6149, 0.5383, 0.4843], ["O", 0.9096, 0.7026, 0.1959], ["Si", 0.9841, 0.5747, 0.9188], ["Si", 0.5521, 0.6989, 0.9727], ["O", 0.2668, 0.1518, 0.3506], ["O", 0.6541, 0.214, 0.0724], ["Si", 0.4746, 0.6696, 0.7156], ["O", 0.6192, 0.0146, 0.4344], ["O", 0.603, 0.6646, 0.675], ["N", 0.4798, 0.7297, 0.8524], ["O", 0.2415, 0.1788, 0.6278], ["O", 0.0487, 0.4524, 0.4303], ["Si", 0.1345, 0.3492, 0.9602], ["Si", 0.1593, 0.9363, 0.2231], ["O", 0.4602, 0.9657, 0.7672], ["Si", 0.3592, 0.2389, 0.6474], ["Si", 0.4101, 0.844, 0.794], ["Si", 0.3461, 0.4893, 0.5699], ["Si", 0.4338, 0.496, 0.3297], ["O", 0.1139, 0.0632, 0.5051], ["N", 0.0884, 0.4849, 0.9718], ["O", 0.757, 0.855, 0.2062], ["Si", 0.5255, 0.0705, 0.7166], ["Si", 0.1357, 0.1228, 0.3852], ["O", 0.7811, 0.6695, 0.55], ["O", 0.093, 0.0351, 0.2911], ["Si", 0.0136, 0.6899, 0.6841], ["O", 0.4935, 0.3793, 0.3733], ["N", 0.0388, 0.6849, 0.9994], ["O", 0.2575, 0.3353, 0.0239], ["O", 0.0494, 0.1471, 0.7146], ["O", 0.685, 0.2126, 0.3601], ["Si", 0.6146, 0.4007, 0.4333], ["O", 0.4333, 0.9734, 0.0009], ["O", 0.4108, 0.5565, 0.67], ["O", 0.2149, 0.0472, 0.9853], ["O", 0.6395, 0.5995, 0.9362], ["Si", 0.6092, 0.1009, 0.3306], ["O", 0.057, 0.3259, 0.6014], ["O", 0.9486, 0.3484, 0.7854], ["Si", 0.116, 0.5518, 0.4949], ["O", 0.3131, 0.7056, 0.2329], ["O", 0.764, 0.8928, 0.5507], ["O", 0.4546, 0.144, 0.6235], ["O", 0.73, 0.4861, 0.669], ["O", 0.5629, 0.366, 0.7475], ["O", 0.858, 0.16, 0.127], ["N", 0.2934, 0.9862, 0.1966]]}, "structure_after_r2scan": {"lattice_angstrom": [[12.017, -0.249, -0.059], [-0.249, 11.928, 0.175], [-0.059, 0.175, 11.756]], "sites_fractional": [["O", 0.1772, 0.6349, 0.4047], ["O", 0.125, 0.7491, 0.7304], ["O", 0.7741, 0.4191, 0.8863], ["O", 0.558, 0.1516, 0.8199], ["Si", 0.6789, 0.593, 0.5914], ["Si", 0.8447, 0.792, 0.53], ["Si", 0.8315, 0.3121, 0.836], ["Si", 0.0112, 0.3253, 0.469], ["O", 0.3454, 0.1746, 0.1291], ["O", 0.9421, 0.7882, 0.6265], ["O", 0.1808, 0.9654, 0.6928], ["Si", 0.7387, 0.8711, 0.061], ["O", 0.8795, 0.807, 0.3955], ["O", 0.1491, 0.3182, 0.8297], ["Si", 0.939, 0.1784, 0.0249], ["Si", 0.1655, 0.8649, 0.7876], ["Si", 0.4955, 0.2687, 0.8314], ["O", 0.0679, 0.2376, 0.3859], ["O", 0.3748, 0.3528, 0.5796], ["Si", 0.0926, 0.984, 0.9878], ["O", 0.6651, 0.0512, 0.2243], ["Si", 0.3249, 0.0337, 0.0605], ["O", 0.4763, 0.6493, 0.0698], ["Si", 0.5846, 0.3286, 0.0726], ["O", 0.1493, 0.8179, 0.2955], ["O", 0.4779, 0.3408, 0.1596], ["Si", 0.3462, 0.1063, 0.2631], ["O", 0.1245, 0.6107, 0.192], ["O", 0.7415, 0.6625, 0.3024], ["O", 0.7549, 0.2726, 0.7309], ["O", 0.3697, 0.2544, 0.7821], ["O", 0.079, 0.9053, 0.88], ["O", 0.9637, 0.6046, 0.7839], ["Si", 0.7592, 0.234, 0.4751], ["O", 0.6694, 0.4373, 0.0717], ["O", 0.2151, 0.4985, 0.5802], ["N", 0.4847, 0.3098, 0.9653], ["O", 0.6325, 0.0174, 0.6642], ["O", 0.0436, 0.2701, 0.0302], ["Si", 0.7004, 0.006, 0.5494], ["Si", 0.3617, 0.6204, 0.1359], ["Si", 0.6726, 0.362, 0.6729], ["O", 0.3533, 0.5018, 0.2148], ["Si", 0.9159, 0.7104, 0.0539], ["N", 0.8588, 0.5847, 0.9984], ["O", 0.5329, 0.5838, 0.2819], ["O", 0.8484, 0.8178, 0.0052], ["O", 0.0926, 0.9118, 0.1067], ["Si", 0.6547, 0.5672, 0.3385], ["N", 0.662, 0.3145, 0.5372], ["Si", 0.3808, 0.3005, 0.065], ["Si", 0.7277, 0.1089, 0.1153], ["Si", 0.7354, 0.5136, 0.9733], ["O", 0.2693, 0.6131, 0.0335], ["O", 0.2835, 0.8423, 0.848], ["O", 0.4728, 0.1128, 0.3092], ["O", 0.9892, 0.0635, 0.987], ["O", 0.848, 0.2142, 0.929], ["Si", 0.0565, 0.28, 0.7332], ["Si", 0.1923, 0.6924, 0.2807], ["O", 0.3984, 0.7757, 0.6645], ["Si", 0.1429, 0.083, 0.6403], ["O", 0.7863, 0.1146, 0.5348], ["Si", 0.8281, 0.7658, 0.2747], ["O", 0.8771, 0.3029, 0.4596], ["O", 0.0354, 0.6077, 0.5758], ["O", 0.7311, 0.004, 0.0297], ["O", 0.6904, 0.4365, 0.32], ["O", 0.3754, 0.535, 0.4422], ["Si", 0.1362, 0.6016, 0.0541], ["O", 0.6302, 0.8006, 0.0162], ["N", 0.6182, 0.5355, 0.4775], ["O", 0.9207, 0.718, 0.1921], ["Si", 0.9817, 0.5764, 0.9193], ["Si", 0.5564, 0.6956, 0.9656], ["O", 0.2627, 0.1501, 0.3581], ["O", 0.6555, 0.217, 0.0816], ["Si", 0.474, 0.6711, 0.708], ["O", 0.6158, 0.0069, 0.4403], ["O", 0.599, 0.6719, 0.6603], ["N", 0.4818, 0.7273, 0.8451], ["O", 0.2432, 0.1751, 0.6203], ["O", 0.0504, 0.4508, 0.4273], ["Si", 0.1351, 0.355, 0.9629], ["Si", 0.1556, 0.9364, 0.2266], ["O", 0.4504, 0.9627, 0.7688], ["Si", 0.3619, 0.2328, 0.6466], ["Si", 0.4042, 0.8365, 0.7902], ["Si", 0.3476, 0.4853, 0.5695], ["Si", 0.434, 0.495, 0.3276], ["O", 0.1017, 0.0605, 0.5109], ["N", 0.0856, 0.4883, 0.9727], ["O", 0.7599, 0.8559, 0.1991], ["Si", 0.5241, 0.0667, 0.7192], ["Si", 0.1298, 0.1203, 0.3882], ["O", 0.7811, 0.6721, 0.5465], ["O", 0.0887, 0.0306, 0.2942], ["Si", 0.0147, 0.6866, 0.6807], ["O", 0.4871, 0.3768, 0.3753], ["N", 0.0419, 0.6893, 0.9932], ["O", 0.26, 0.3465, 0.0257], ["O", 0.0563, 0.1427, 0.7246], ["O", 0.6816, 0.2083, 0.3612], ["Si", 0.6109, 0.3974, 0.4313], ["O", 0.4332, 0.0009, 0.007], ["O", 0.4122, 0.5532, 0.6705], ["O", 0.2118, 0.0545, 0.9852], ["O", 0.641, 0.5987, 0.9293], ["Si", 0.6048, 0.0949, 0.3338], ["O", 0.0575, 0.3177, 0.5995], ["O", 0.9517, 0.343, 0.7835], ["Si", 0.1206, 0.5477, 0.4954], ["O", 0.3186, 0.7089, 0.2286], ["O", 0.7678, 0.8939, 0.5579], ["O", 0.4573, 0.1426, 0.6225], ["O", 0.7223, 0.4906, 0.6719], ["O", 0.5606, 0.3608, 0.7479], ["O", 0.8582, 0.1549, 0.135], ["N", 0.288, 0.9903, 0.2002]]}, "run_times": ["r²SCAN and HSE06 on the channel's crystal in our DFT code (4 atoms): 11 s on 16 vCPUs (Intel Xeon).", "melt, quench and vibrations of the glass with PET-MAD, 6 runs (119 atoms): 1,652 to 2,579 s each on 4 vCPUs (AMD EPYC).", "r²SCAN relaxation of the glass in our DFT code, 6 runs (119 atoms): 101 to 241 s each on 16 vCPUs (AMD EPYC, Intel Xeon).", "levels of the glass in our DFT code, once with HSE06 and twice with dielectric-dependent PBE0, 6 runs (119 atoms): 208 to 285 s each on 16 vCPUs (AMD EPYC).", "melt and quench of the insulator on the channel with PET-MAD, 10 runs (301 atoms): 789 to 1,526 s each on 16 vCPUs (AMD EPYC, Intel Xeon).", "r²SCAN relaxation of the stack in our DFT code, 10 runs (391 atoms): 359 to 948 s each on 16 vCPUs (AMD EPYC, Intel Xeon)."]}